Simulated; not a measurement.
{"formula": "Al2O3", "space_group": "R-3c", "property": "a dopant's or impurity's charge states, levels and formation energy", "of": {"defect": "V on Al's site"}, "series": ["Guests on Al's site in Al2O3 (R-3c)", "V on Al's site in different crystals"], "results": {"r²SCAN": {"method": {"name": "r²SCAN supercell at one k-point, searched from several starting structures in PBEsol, corrected for its size, and set against HSE06's band edges, with the energies of the states that are stable or nearly so from a larger supercell of 190 atoms", "program": "VASP 6.6.1 for the supercells and the alignment of the band edges, and our DFT code for the host's permittivities, gap in HSE06 and competing phases, with our own scripts for the search, the relaxations and the size correction", "known_error": "As it's run here, against 45 measured levels of 3d metals on a site (19 in Si or Ge), this method was 0.21 eV off on average, or 17% of the gap (101% at worst), and mostly too high, where guessing mid-gap is 24% off. Any that it didn't find in the gap (8) count as at its edge. That missed our pass mark, since it often mistook the change from one guest to another. As it's run here, 30 levels of 3d metals were 0.19 eV from measured ones on average, or 22% of their mean depth, and mostly too high. Any that it didn't find in the gap (1) count as at its edge. The tests of the method as it's run here weren't blind: the calculation, and our rules for which values count, were refined after results on those cases had been seen, though nothing was fitted to them. With earlier builds and no larger supercell, a blind test passed our mark on 28 levels of Ti to Cu, nearly all in tetrahedral semiconductors, whose depths were 0.18 eV from measured ones on average (21% of the mean depth), though both in gaps of over 3.5 eV were 0.8 eV too high. Formation energies were checked only for 8 interstitial 3d metals in Si, and were 0.43 eV (16%) from measured ones on average, and mostly too low.", "formation_energies": "They are VASP's, all lowered by 0.18 eV, which is our DFT code's difference from it on single points at a charge of 0, each with its own elements. That is because VASP's PAW files here are lighter. At a charge of +2 the shifted energy still lies about 0.13 eV above our DFT code's."}, "values": {"host_band_gap_in_HSE06_eV": 8.11, "stable_charges": [2, 1, 0, -1], "transition_levels": [{"charges": "+2/+1", "above_valence_band_eV": 1.92, "below_conduction_band_eV": 6.19}, {"charges": "+1/0", "above_valence_band_eV": 3.06, "below_conduction_band_eV": 5.05}, {"charges": "0/-1", "above_valence_band_eV": 5.22, "below_conduction_band_eV": 2.89}], "formation_energy_with_fermi_level_at_valence_band_top_eV": {"+2": -4.43, "+1": -2.51, "0": 0.55, "-1": 5.76}, "formation_energy_with_fermi_level_in_mid_gap_eV": 0.55, "growth_for_these_energies": {"favours_the_defect": "most", "chemical_potentials_from_elements_at_0_K_eV": {"V": -1.56, "Al": -3.16}, "in_equilibrium_with": ["solid V₂O₃ from the Materials Project"]}, "unpaired_electrons": {"+2": 0, "+1": 1, "0": 2, "-1": 3}, "capture_of_a_carrier": {"charge_before": 1, "captures": "electron", "zero_phonon_line_eV": 5.05, "relaxation_energy_eV": 1.14, "mean_phonon_energy_meV": 95, "huang_rhys_factor": 12.0, "classical_barrier_to_nonradiative_capture_eV": 3.36, "emission_peak_if_radiative_eV": 3.91, "emission_width_at_300_K_eV": 0.79}, "further_charges_may_be_stable": true}, "bader_charges": {"method": "Bader's partition of r²SCAN's density in our DFT code, on VASP's structures and spins, in units of e. They are usually much smaller than formal charges.", "by_the_cell's_charge": {"+2": {"guest": 2.39, "atom_that_it_replaces": 2.6, "nearest_neighbours": [{"element": "O", "count": 6, "mean_charge": -1.44, "in_the_perfect_crystal": -1.73}]}, "+1": {"guest": 2.21, "atom_that_it_replaces": 2.6, "nearest_neighbours": [{"element": "O", "count": 6, "mean_charge": -1.54, "in_the_perfect_crystal": -1.73}]}, "0": {"guest": 1.92, "atom_that_it_replaces": 2.6, "nearest_neighbours": [{"element": "O", "count": 6, "mean_charge": -1.62, "in_the_perfect_crystal": -1.73}]}, "−1": {"guest": 1.46, "atom_that_it_replaces": 2.6, "nearest_neighbours": [{"element": "O", "count": 6, "mean_charge": -1.68, "in_the_perfect_crystal": -1.73}]}}}, "second_code": {"method": "Our DFT code repeated the stable states in r²SCAN as single points on VASP's structures and spins, with its own PAW files and its own energies of the elements. It then searched each for a lower electronic state, with the spin free and the atoms held. The structures, the band edges, any change in a larger supercell and any hydrogen-like estimate are taken from the first calculation, so those aren't checked.", "levels_above_valence_band": {"(+2/+1)": {"VASP_eV": 1.92, "dft_eV": 1.99, "difference_as_percent_of_the_gap": 0.8}, "(+1/0)": {"VASP_eV": 3.06, "dft_eV": 3.12, "difference_as_percent_of_the_gap": 0.8}, "(0/−1)": {"VASP_eV": 5.22, "dft_eV": 5.25, "difference_as_percent_of_the_gap": 0.4}}, "formation_energy_from_the_elements_in_mid_gap": {"VASP_eV": 2.33, "dft_eV": 2.15, "difference_as_percent": -7.8}, "search_by_charge": {"+2": "It found no state more than 0.05 eV lower.", "+1": "It found no state more than 0.05 eV lower.", "0": "It found no state more than 0.05 eV lower.", "−1": "It found no state more than 0.05 eV lower."}}, "g0w0": {"method": "Our DFT code ran G₀W₀ from r²SCAN, without spin–orbit coupling, on the host's own cell, with a k-mesh of 3×3×3, and on the defect's closed shells, with the supercell's 80 sites and one k-point. A closed shell's quasiparticle gives the level with the atoms held, and our own code corrects that for the cell's size, taking its charge as a point. VASP's energy of the relaxation that follows is added where an electron leaves, and subtracted where one arrives. A level that takes several electrons at once is the mean of its steps. These levels weren't converged in the cell's size or checked against measurements, and a d or f level can depend strongly on the functional from which G₀W₀ starts.", "host's_gap_eV": 9.68, "levels": {"(+2/+1)": {"r²SCAN's_level_as_percent_of_HSE06's_gap": 24, "G₀W₀'s_level_above_its_valence_band_eV": 2.31, "as_percent_of_its_gap": 24, "steps": [{"from_charge": 2, "to_charge": 1, "G₀W₀'s_level_with_the_atoms_held_eV": 3.4, "r²SCAN's_relaxation_energy_eV": 1.1, "change_in_a_larger_supercell_eV": 0.01}]}}}}, "HSE06": {"method": {"name": "HSE06 supercell at one k-point, with the atoms relaxed from where r²SCAN left them after a search in PBEsol, and corrected for its size, with r²SCAN's changes of energy in a larger supercell of 190 atoms", "program": "Our DFT code, after the semilocal runs in VASP 6.6.1, with our own scripts for the search, the relaxations and the size correction", "known_error": "As it's run here, against 45 measured levels of 3d metals on a site (19 in Si or Ge), this method was 0.18 eV off on average, or 16% of the gap (101% at worst), where guessing mid-gap is 24% off. Any that it didn't find in the gap (7) count as at its edge. That missed our pass mark, since it often mistook the change from one guest to another. As it's run here, 30 levels of 3d metals were 0.18 eV from measured ones on average, or 21% of their mean depth. Any that it didn't find in the gap (5) count as at its edge. The tests of the method as it's run here weren't blind: the calculation, and our rules for which values count, were refined after results on those cases had been seen, though nothing was fitted to them."}, "values": {"host_band_gap_eV": 8.12, "stable_charges": [2, 1, 0, -1], "transition_levels": [{"charges": "+2/+1", "above_valence_band_eV": 1.37, "below_conduction_band_eV": 6.75}, {"charges": "+1/0", "above_valence_band_eV": 2.67, "below_conduction_band_eV": 5.45}, {"charges": "0/-1", "above_valence_band_eV": 5.09, "below_conduction_band_eV": 3.03}], "capture_of_a_carrier": {"charge_before": -1, "captures": "hole", "zero_phonon_line_eV": 5.09, "relaxation_energy_eV": 1.1, "mean_phonon_energy_meV": 93, "huang_rhys_factor": 11.9, "classical_barrier_to_nonradiative_capture_eV": 3.62, "emission_peak_if_radiative_eV": 3.99, "emission_width_at_300_K_eV": 0.77}}}, "DD-RSH-CAM": {"method": {"name": "DD-RSH-CAM supercell at one k-point, with the atoms relaxed from where r²SCAN left them after a search in PBEsol, and corrected for its size, with r²SCAN's changes of energy in a larger supercell of 190 atoms", "program": "Our DFT code, after the semilocal runs in VASP 6.6.1, with our own scripts for the search, the relaxations and the size correction", "known_error": "As it's run here, against 42 measured levels of 3d metals on a site (19 in Si or Ge), this method was 0.23 eV off on average, or 19% of the gap (89% at worst), where guessing mid-gap is 24% off. Any that it didn't find in the gap (7) count as at its edge. That missed our pass mark, since it often mistook the change from one guest to another. It gave no value for 3 more. As it's run here, 27 levels of 3d metals were 0.44 eV from measured ones on average, or 51% of their mean depth. We count that as a miss. Any that it didn't find in the gap (7) count as at its edge. It gave no value for 3 more, which may be the harder ones. The tests of the method as it's run here weren't blind: the calculation, and our rules for which values count, were refined after results on those cases had been seen, though nothing was fitted to them."}, "values": {"host_band_gap_eV": 9.99, "stable_charges": [2, 1, 0, -1], "transition_levels": [{"charges": "+2/+1", "above_valence_band_eV": 1.76, "below_conduction_band_eV": 8.23}, {"charges": "+1/0", "above_valence_band_eV": 3.26, "below_conduction_band_eV": 6.73}, {"charges": "0/-1", "above_valence_band_eV": 6.23, "below_conduction_band_eV": 3.76}], "capture_of_a_carrier": {"charge_before": -1, "captures": "hole", "zero_phonon_line_eV": 6.23, "relaxation_energy_eV": 1.2, "mean_phonon_energy_meV": 94, "huang_rhys_factor": 12.8, "classical_barrier_to_nonradiative_capture_eV": 5.27, "emission_peak_if_radiative_eV": 5.03, "emission_width_at_300_K_eV": 0.81}}}}, "agreement": "The functionals r²SCAN, HSE06 and DD-RSH-CAM agree that this defect can turn positive (a donor level) or negative (an acceptor level), and that it is stable at a charge of +2, +1, 0 and −1. A level counts here however deep it is, and needn't dope the crystal. Further charges may be stable in r²SCAN. Of the levels that can be compared, (+2/+1) differs most: r²SCAN, HSE06 and DD-RSH-CAM put it 24%, 17% and 18% of the way up their gaps, and differ by 7% of the gap. These results aren't independent: the hybrids start from r²SCAN's structures and spins, or from each other's, and try no other charge, and r²SCAN takes HSE06's band edges.", "formation_energy_from_the_elements_in_mid_gap": {"about": "The guest comes from its element at 0 K, and any atom that it replaces returns to its own, so no compound limits their chemical potentials. The Fermi level is in the middle of HSE06's gap, and each method has its own lowest charge there. The elements have r²SCAN's structures and magnetic orders in each method, but for weak moments and moves worth under 0.05 eV, and any change that r²SCAN found in a larger supercell is added in each. Unless it's noted otherwise, the r²SCAN and rev-vdW-DF2 values are VASP's, shifted by our DFT code's difference from it on single points in r²SCAN. The HSE06 value comes from the same code and supercells as its levels, with no dispersion forces. The rev-vdW-DF2 value comes from single points in VASP on r²SCAN's structures and spins, at each charge within 0.5 eV of the lowest in r²SCAN. HSE06's and rev-vdW-DF2's formation energies haven't been checked against measurements. HSE06's value rests on elemental V, and a hybrid is poorly suited to a metal with partly filled d bands.", "r²SCAN": {"program": "VASP, shifted towards our DFT code", "charge": 0, "energy_eV": 2.15}, "HSE06": {"program": "our DFT code", "charge": 0, "energy_eV": 1.26, "by_charge_with_fermi_level_at_valence_band_top_eV": {"+2": -2.78, "+1": -1.41, "0": 1.26, "−1": 6.35}}, "rev-vdW-DF2": {"program": "VASP, shifted towards our DFT code", "charge": 0, "energy_eV": 2.79}, "agreement": {"on_the_sign": "they agree", "spread_eV": 1.53, "spread_as_percent_of_the_mean_size": 74}}, "explaining_quantities": {"about": "These are for the first supercell, and the charges that came out stable, except those whose energy is only an estimate. Each functional relaxes from the last one's structure, and stops once it's predicted to gain under 8 meV more (16 in r²SCAN, after its first step), so distances may be a few hundredths of an Å off its own minimum, or still the last one's. One k-point can split bonds that should be equal, by as much as 6% for a soft centre in a narrow gap, and so a splitting of that size doesn't show a real distortion. A guest's move off its site may be false too. Orbitals are Kohn–Sham ones at the supercell's one k-point, which misses the band edges, and count from that functional's own valence-band top with no correction for the cell's charge, so they aren't transition levels. The nearest atoms needn't all be bonded.", "host_band_edges_on_r²SCAN's_structure_with_the_mean_potentials_aligned": {"r²SCAN": {"valence_band_top_eV": 0.0, "conduction_band_bottom_eV": 7.15}, "HSE06": {"valence_band_top_eV": -0.88, "conduction_band_bottom_eV": 7.23}}, "host_static_permittivity_in_r²SCAN_principal_values": [9.4, 9.4, 11.4], "r²SCAN": {"moments_and_shares": "within VASP's atomic spheres", "nearest_atoms_of_the_replaced_atom_Å": {"O": [1.86, 1.86, 1.86, 1.97, 1.97, 1.97]}, "by_charge": {"+2": {"no_atom_moved_in_this_functional": true, "nearest_atoms_Å": {"O": [1.78, 1.78, 1.79, 1.98, 1.98, 1.98]}, "guest_off_its_site_Å": 0.01, "largest_move_of_a_host_atom_Å": 0.08, "the_cell's_moment_μB": 0, "highest_filled_orbital": {"eV": -0.21, "percent_on_the_guest": 0}, "lowest_empty_orbital": {"eV": 1.84, "percent_on_the_guest": 81}}, "+1": {"nearest_atoms_Å": {"O": [1.82, 1.89, 1.91, 1.99, 2.0, 2.01]}, "guest_off_its_site_Å": 0.03, "largest_move_of_a_host_atom_Å": 0.06, "the_cell's_moment_μB": 1, "moment_on_the_guest_μB": 0.97, "highest_filled_orbital": {"eV": 1.5, "percent_on_the_guest": 80}, "lowest_empty_orbital": {"eV": 2.35, "percent_on_the_guest": 85}}, "0": {"nearest_atoms_Å": {"O": [1.95, 1.95, 1.95, 2.04, 2.05, 2.05]}, "guest_off_its_site_Å": 0.02, "largest_move_of_a_host_atom_Å": 0.11, "the_cell's_moment_μB": 2, "moment_on_the_guest_μB": 1.83, "highest_filled_orbital": {"eV": 2.6, "percent_on_the_guest": 87}, "lowest_empty_orbital": {"eV": 3.78, "percent_on_the_guest": 90}}, "-1": {"nearest_atoms_Å": {"O": [2.03, 2.03, 2.03, 2.09, 2.09, 2.09]}, "guest_off_its_site_Å": 0.01, "largest_move_of_a_host_atom_Å": 0.18, "the_cell's_moment_μB": 3, "moment_on_the_guest_μB": 2.62, "highest_filled_orbital": {"eV": 4.68, "percent_on_the_guest": 92}, "lowest_empty_orbital": {"eV": 8.15, "percent_on_the_guest": 12}}}}, "HSE06": {"moments_and_shares": "Hirshfeld's and Voronoi's, in our DFT code", "nearest_atoms_of_the_replaced_atom_Å": {"O": [1.86, 1.86, 1.86, 1.97, 1.97, 1.97]}, "by_charge": {"+2": {"nearest_atoms_Å": {"O": [1.75, 1.75, 1.76, 1.98, 1.98, 1.98]}, "guest_off_its_site_Å": 0.02, "largest_move_of_a_host_atom_Å": 0.11, "the_cell's_moment_μB": 0, "highest_filled_orbital": {"eV": -0.21, "percent_on_the_guest": 0}, "lowest_empty_orbital": {"eV": 3.32, "percent_on_the_guest": 72}}, "+1": {"nearest_atoms_Å": {"O": [1.79, 1.87, 1.9, 1.97, 1.99, 2.0]}, "guest_off_its_site_Å": 0.04, "largest_move_of_a_host_atom_Å": 0.06, "the_cell's_moment_μB": 1, "moment_on_the_guest_μB": 0.91, "highest_filled_orbital": {"eV": 0.75, "percent_on_the_guest": 60}, "lowest_empty_orbital": {"eV": 3.98, "percent_on_the_guest": 76}}, "0": {"nearest_atoms_Å": {"O": [1.93, 1.93, 1.93, 2.02, 2.02, 2.02]}, "guest_off_its_site_Å": 0.01, "largest_move_of_a_host_atom_Å": 0.08, "the_cell's_moment_μB": 2, "moment_on_the_guest_μB": 1.75, "highest_filled_orbital": {"eV": 2.09, "percent_on_the_guest": 75}, "lowest_empty_orbital": {"eV": 5.68, "percent_on_the_guest": 79}}, "-1": {"nearest_atoms_Å": {"O": [2.01, 2.01, 2.01, 2.07, 2.07, 2.07]}, "guest_off_its_site_Å": 0.0, "largest_move_of_a_host_atom_Å": 0.16, "the_cell's_moment_μB": 3, "moment_on_the_guest_μB": 2.54, "highest_filled_orbital": {"eV": 4.47, "percent_on_the_guest": 80}, "lowest_empty_orbital": {"eV": 9.15, "percent_on_the_guest": 1}}}}, "DD-RSH-CAM": {"moments_and_shares": "Hirshfeld's and Voronoi's, in our DFT code", "nearest_atoms_of_the_replaced_atom_Å": {"O": [1.86, 1.86, 1.86, 1.97, 1.97, 1.97]}, "by_charge": {"+2": {"nearest_atoms_Å": {"O": [1.74, 1.74, 1.74, 1.97, 1.97, 1.97]}, "guest_off_its_site_Å": 0.02, "largest_move_of_a_host_atom_Å": 0.12, "the_cell's_moment_μB": 0, "highest_filled_orbital": {"eV": -0.22, "percent_on_the_guest": 0}, "lowest_empty_orbital": {"eV": 5.6, "percent_on_the_guest": 72}}, "+1": {"nearest_atoms_Å": {"O": [1.79, 1.87, 1.9, 1.96, 1.97, 1.98]}, "guest_off_its_site_Å": 0.04, "largest_move_of_a_host_atom_Å": 0.07, "the_cell's_moment_μB": 1, "moment_on_the_guest_μB": 0.93, "highest_filled_orbital": {"eV": -0.11, "percent_on_the_guest": 16}, "lowest_empty_orbital": {"eV": 6.41, "percent_on_the_guest": 76}}, "0": {"nearest_atoms_Å": {"O": [1.94, 1.94, 1.94, 2.03, 2.03, 2.03]}, "guest_off_its_site_Å": 0.02, "largest_move_of_a_host_atom_Å": 0.1, "the_cell's_moment_μB": 2, "moment_on_the_guest_μB": 1.79, "highest_filled_orbital": {"eV": 0.92, "percent_on_the_guest": 62}, "lowest_empty_orbital": {"eV": 8.36, "percent_on_the_guest": 78}}, "-1": {"nearest_atoms_Å": {"O": [2.02, 2.02, 2.02, 2.08, 2.08, 2.08]}, "guest_off_its_site_Å": 0.01, "largest_move_of_a_host_atom_Å": 0.17, "the_cell's_moment_μB": 3, "moment_on_the_guest_μB": 2.59, "highest_filled_orbital": {"eV": 3.89, "percent_on_the_guest": 81}, "lowest_empty_orbital": {"eV": 11.11, "percent_on_the_guest": 1}}}}}, "structure": {"host": {"relaxed_in": "r²SCAN", "relaxed_by": "our DFT code", "cell": {"a": 4.759, "c": 12.996}, "sites": [["Al", "12c", 0, 0, 0.1481], ["O", "18e", 0.3064, 0, 0.25]], "starting_structure": "a measured one from the Crystallography Open Database"}, "defect_in_r²SCAN": {"supercell_vectors_Å": [[-4.759, -8.244, 0.0], [-9.519, 0.0, 0.0], [-4.759, -2.748, -8.664]], "the_16_nearest_atoms_from_the_guest_by_charge_Å": {"+2": [["O", 0.85, 1.34, -0.81], ["O", 0.73, -1.41, -0.81], ["O", -1.59, 0.07, -0.81], ["O", 1.46, 0.02, 1.34], ["O", -0.75, 1.25, 1.34], ["O", -0.71, -1.28, 1.34], ["Al", -0.01, 0.0, 2.73], ["Al", 2.45, 1.39, 0.52], ["Al", -0.02, -2.82, 0.52], ["Al", -2.43, 1.42, 0.52], ["O", 3.09, 0.13, -0.83], ["O", -1.44, -2.75, -0.83], ["O", -1.66, 2.62, -0.83], ["Al", 2.43, -1.36, -1.72], ["Al", -0.04, 2.79, -1.72], ["Al", -2.4, -1.43, -1.72]], "+1": [["O", 0.72, -1.44, -0.84], ["O", 0.9, 1.43, -0.83], ["O", -1.7, 0.13, -0.85], ["O", 1.46, 0.05, 1.35], ["O", -0.77, 1.27, 1.34], ["O", -0.75, -1.28, 1.36], ["Al", -0.03, 0.01, 2.71], ["Al", 2.4, 1.42, 0.49], ["Al", -0.04, -2.78, 0.52], ["Al", -2.44, 1.41, 0.49], ["O", 3.08, 0.14, -0.84], ["O", -1.47, -2.72, -0.83], ["O", -1.68, 2.65, -0.83], ["Al", 2.4, -1.35, -1.72], ["Al", -2.42, -1.38, -1.7], ["Al", -0.04, 2.79, -1.7]], "0": [["O", -1.75, 0.12, -0.85], ["O", 0.78, -1.57, -0.85], ["O", 0.98, 1.46, -0.85], ["O", 1.5, 0.02, 1.39], ["O", -0.73, -1.31, 1.39], ["O", -0.76, 1.29, 1.39], ["Al", 0.0, 0.0, 2.69], ["Al", 0.0, -2.77, 0.51], ["Al", -2.4, 1.38, 0.51], ["Al", 2.39, 1.39, 0.51], ["O", -1.45, -2.74, -0.82], ["O", 3.1, 0.12, -0.82], ["O", -1.65, 2.63, -0.82], ["Al", -2.4, -1.39, -1.67], ["Al", 2.4, -1.38, -1.67], ["Al", 0.0, 2.77, -1.67]], "-1": [["O", 0.8, -1.64, -0.88], ["O", 1.02, 1.51, -0.88], ["O", -1.82, 0.13, -0.89], ["O", 1.54, 0.03, 1.42], ["O", -0.79, 1.32, 1.42], ["O", -0.75, -1.34, 1.42], ["Al", 0.0, 0.0, 2.63], ["Al", 0.01, -2.74, 0.48], ["Al", 2.37, 1.38, 0.48], ["Al", -2.37, 1.36, 0.48], ["O", -1.46, -2.75, -0.83], ["O", 3.11, 0.11, -0.84], ["O", -1.65, 2.64, -0.84], ["Al", -2.39, -1.38, -1.68], ["Al", 2.39, -1.38, -1.68], ["Al", 0.0, 2.76, -1.68]]}}}, "notes": {"on all the methods": ["Charges from +2 to −2 were calculated, in a supercell of 80 atoms whose images lie 9.5 Å apart. There, at one mean-value k-point, away from Γ, VASP relaxed 45 defect structures with PBEsol, and then, with r²SCAN, the best at each charge that the defect held. A relaxation stops, often at its first step in the second functional, once it is predicted to gain under 4 meV more in the first or 8 meV in the second (16 after its first step), and that gain is counted. One that runs out of steps may have up to 50 meV left. The size correction (after Kumagai and Oba) uses a static permittivity of 9.4 to 11.4 by axis. Of the structures in PBEsol, 16 began from random distortions, at charges of +2, +1, 0 and −1. Where PBEsol left other forms near the best there, the lowest few were relaxed in r²SCAN too. That stage found no clearly lower state that is counted.", "Only the nearest neighbours are listed, so longer bonds may be left out.", "Every value leaves out spin–orbit coupling, which in r²SCAN hardly changes the host's gap.", "The host was relaxed with its symmetry kept. On a coarser k-mesh that both codes took, VASP's gap with the supercell's PAW files differs from our DFT code's in HSE06 by −0.025 eV (−0.3%), and in DD-RSH-CAM by −0.117 eV (−1.2%). The conduction-band bottom is set by our DFT code's gap, so depths below it from VASP's cells would change by as much against VASP's own.", "DD-RSH-CAM's share of exact exchange comes from the electronic permittivity in r²SCAN, and wasn't made self-consistent. Fitted to the screening in the random-phase approximation on r²SCAN's bands, its inverse range is 1.56 Å⁻¹.", "The search can still miss a lower structure. In 91 settled defects of a random sample, twelve further random starting structures at each charge that they held lowered the least energy at some Fermi level by over 0.1 eV in 11, in r²SCAN's first supercell. The median of those falls was 0.4 eV (17% of the gap), and the largest 1.9 eV. Counting unstable charges too, 27 of 424 states fell by over 0.1 eV. This record's values include no such further random structures.", "To scale any error here, 0.1 eV is 1.2% of this crystal's gap in HSE06. The tests and other runs of ours that the methods' notes cite mostly used earlier builds of the programs."], "on r²SCAN": ["At a charge of −2, HSE06's search found another spin lower, by up to 1.08 eV. That may not have been run or counted in r²SCAN, so its energy there may be too high, and a level wrong or missing.", "Aligned by the mean electrostatic potential, HSE06's valence-band top lies 0.88 eV below r²SCAN's, and its conduction-band bottom 0.07 eV above r²SCAN's, whose gap is 7.15 eV with the supercell's settings. Unless it is said below, a deep level stays put while those edges move, so its depth changes by that edge's shift.", "With r²SCAN, VASP also relaxed the states that are stable or nearly so in a larger supercell, of 190 atoms whose images lie 12.7 Å apart, and corrected them likewise. That changed their energies by −0.01 eV at +2, 0.00 eV at +1, −0.01 eV at 0 and −0.05 eV at −1. The results include those changes, while the structures and the relaxation that follows a capture are the first cell's. Any other charge takes the change of the nearest one that was repeated. Counting from the valence-band top, the first cell alone gave (+2/+1) at 1.91 eV; (+1/0) at 3.07 eV; (0/−1) at 5.26 eV.", "At a charge of +2, it has 6 O at 1.78 to 1.98 Å, where Al had 6 O at 1.86 to 1.97 Å. At a charge of +1, with one unpaired electron and 91% of the atoms' spin on one V, it has 6 O at 1.82 to 2.01 Å, where Al had 6 O at 1.86 to 1.97 Å. At a charge of 0, with two unpaired electrons and 98% of the atoms' spin on one V, it has 6 O at 1.95 to 2.05 Å, where Al had 6 O at 1.86 to 1.97 Å. At a charge of −1, with three unpaired electrons and 97% of the atoms' spin on one V, it has 6 O at 2.03 to 2.09 Å, where Al had 6 O at 1.86 to 1.97 Å.", "At a charge of +1 the defect can capture an electron from the conduction-band bottom, which frees 5.05 eV. The atoms then move, by 1.0 amu^½ Å in mass-weighted distance, and give 1.14 eV to phonons, so the emission peaks at 3.91 eV. Of that relaxation, 0.50 eV is the correction for the cell's size, mostly for the ions' polarisation beyond it. The motion and its forces are only those within the cell. By the forces that set off that motion, the phonons' mean energy is 95 meV, and so the Huang–Rhys factor is 12. That makes the band 0.77 eV wide at half its height in the cold, and 0.79 eV at 300 K. The two states' parabolas cross 3.4 eV up, which is the classical barrier to capture without light. Any error in HSE06's gap passes into these energies. Stiff modes rule the phonons' mean energy, so the Huang–Rhys factor is a lower bound. This isn't the light of a transition within V's own d or f shells, which wasn't calculated. In our tests of an earlier version of this method in GaN, emission peaks were 0.15 to 0.9 eV too low, or 4 to 26% of its gap.", "Where V has a partly filled d or f shell, its levels are less sure, since r²SCAN misplaces such a shell.", "No formation energy is given at a charge of −2, where the spin that lay lowest in PBEsol had some of its charge in a band, so that the one that was kept may be an excited state.", "O₂ is taken as no richer than at 1000 K and 1 bar, and all else is at 0 K. With the Fermi level less than 2.51 eV above the valence-band top, or less than 2.34 eV below the conduction-band bottom, its energy is below zero, so it would form until it had pushed the Fermi level back.", "HSE06 often makes so wide a gap too narrow, by a few tenths of an eV or, in the widest, by over 2 eV, so levels may lie further from one edge or both than is given, and one just inside the true gap may be missed. The edges' error also passes into the formation energies of charged states, and of those with a shallow or localised carrier.", "The chemical potentials rest on energies at 0 K in r²SCAN, by our DFT code, of the elements, the host and any competing phases, each relaxed within its symmetry and searched for lower magnetic states in small cells. Those phases were picked from lists of known and predicted crystals by earlier calculations and learned potentials' estimates, so one may have been missed. Unmeasured cells that seem to be only the host with a little of the guest weren't counted.", "The formation energy depends only on the difference between the two chemical potentials, and other pairs may give the same."], "on HSE06": ["Our DFT code then relaxed the perfect cell and six of the defect's structures in HSE06, on the same lattice. The perfect cell's atoms hardly moved. The valence-band top and the gap of 8.12 eV are HSE06's by our DFT code for the crystal's own cell, whose atoms were relaxed likewise, but on a k-mesh and with its symmetry kept. That widened the gap by 0.01 eV.", "At each structure's end our DFT code searched for a lower electronic state, with the net spin free. The atoms were held in that search, so it can miss a state that is lower only once they have moved. At a charge of −2 the state that counts is that search's, with two unpaired electrons, and lies 1.08 eV below the state with no net spin from which the search began, which is part of its gain on relaxing.", "With r²SCAN, VASP also relaxed the states that are stable or nearly so in a larger supercell, of 190 atoms whose images lie 12.7 Å apart, and corrected them likewise. That changed their energies by −0.01 eV at +2, 0.00 eV at +1, −0.01 eV at 0 and −0.05 eV at −1. HSE06 wasn't run in that cell, and its energies at those charges are given the same changes. Any other charge takes the change of the nearest one that was repeated.", "As the Fermi level rises through the gap, the defect's charge goes from +2 to +1, then 0, then −1. (+2/+1) lies 1.37 eV above the valence-band top and 6.75 eV below the conduction-band bottom. (+1/0) lies 2.67 eV above the valence-band top and 5.45 eV below the conduction-band bottom. (0/−1) lies 5.09 eV above the valence-band top and 3.03 eV below the conduction-band bottom.", "Counting from the valence-band top, the study from r²SCAN's energies, in HSE06's gap of 8.11 eV on r²SCAN's structure, has (+2/+1) at 1.92 eV; (+1/0) at 3.06 eV; (0/−1) at 5.22 eV.", "At a charge of +2, it has 6 O at 1.75 to 1.98 Å, where Al had 6 O at 1.86 to 1.97 Å. At a charge of +1, with one unpaired electron and 86% of the atoms' spin on one V, it has 6 O at 1.79 to 2.00 Å, where Al had 6 O at 1.86 to 1.97 Å. At a charge of 0, with two unpaired electrons and 88% of the atoms' spin on one V, it has 6 O at 1.93 to 2.02 Å, where Al had 6 O at 1.86 to 1.97 Å. At a charge of −1, with three unpaired electrons and 85% of the atoms' spin on one V, it has 6 O at 2.01 to 2.07 Å, where Al had 6 O at 1.86 to 1.97 Å.", "The defect's own relaxation in HSE06 gained 0.05 eV at +2, 0.03 eV at +1, 0.01 eV at 0, 0.01 eV at −1 and 1.11 eV at −2.", "At a charge of −1 the defect can capture a hole from the valence-band top, which frees 5.09 eV. The atoms then move, by 0.9 amu^½ Å in mass-weighted distance, and give 1.10 eV to phonons, so the emission peaks at 3.99 eV. Of that relaxation, 0.51 eV is the correction for the cell's size, mostly for the ions' polarisation beyond it. The motion and its forces are only those within the cell. By the forces that set off that motion, the phonons' mean energy is 93 meV, and so the Huang–Rhys factor is 12. That makes the band 0.75 eV wide at half its height in the cold, and 0.77 eV at 300 K. The two states' parabolas cross 3.6 eV up, which is the classical barrier to capture without light. Any error in HSE06's gap passes into these energies. Stiff modes rule the phonons' mean energy, so the Huang–Rhys factor is a lower bound. This isn't the light of a transition within V's own d or f shells, which wasn't calculated. This hybrid's light, as it's calculated here, wasn't checked against measurement.", "Where V has a partly filled d or f shell, its levels are less sure, since its starting structures and spins come from semilocal functionals, and a hybrid too can misplace such a shell.", "HSE06 often makes so wide a gap too narrow, by a few tenths of an eV or, in the widest, by over 2 eV, so levels may lie further from one edge or both than is given, and one just inside the true gap may be missed."], "on DD-RSH-CAM": ["Our DFT code then relaxed the perfect cell and six of the defect's structures in DD-RSH-CAM, on the same lattice. The perfect cell's atoms hardly moved. The valence-band top and the gap of 9.99 eV are DD-RSH-CAM's by our DFT code for the crystal's own cell, whose atoms were relaxed likewise, but on a k-mesh and with its symmetry kept. That widened the gap by 0.01 eV. DD-RSH-CAM's share of exact exchange falls from 100% at short range to 32% at long range, which is the inverse of the crystal's electronic permittivity, and is half way between at 0.3 Å.", "At each structure's end our DFT code searched for a lower electronic state, with the net spin free. The atoms were held in that search, so it can miss a state that is lower only once they have moved. At a charge of −2 the state that counts is that search's, with two unpaired electrons, and lies 1.15 eV below the state with no net spin from which the search began, which is part of its gain on relaxing.", "With r²SCAN, VASP also relaxed the states that are stable or nearly so in a larger supercell, of 190 atoms whose images lie 12.7 Å apart, and corrected them likewise. That changed their energies by −0.01 eV at +2, 0.00 eV at +1, −0.01 eV at 0 and −0.05 eV at −1. DD-RSH-CAM wasn't run in that cell, and its energies at those charges are given the same changes. Any other charge takes the change of the nearest one that was repeated.", "As the Fermi level rises through the gap, the defect's charge goes from +2 to +1, then 0, then −1. (+2/+1) lies 1.76 eV above the valence-band top and 8.23 eV below the conduction-band bottom. (+1/0) lies 3.26 eV above the valence-band top and 6.73 eV below the conduction-band bottom. (0/−1) lies 6.23 eV above the valence-band top and 3.76 eV below the conduction-band bottom.", "Counting from the valence-band top, the study from r²SCAN's energies, in HSE06's gap of 8.1 eV, has (+2/+1) at 1.92 eV; (+1/0) at 3.06 eV; (0/−1) at 5.22 eV. That puts (+2/+1) 6.19 eV, (+1/0) 5.05 eV and (0/−1) 2.89 eV below HSE06's conduction-band bottom.", "At a charge of +2, it has 6 O at 1.74 to 1.97 Å, where Al had 6 O at 1.86 to 1.97 Å. At a charge of +1, with one unpaired electron and 87% of the atoms' spin on one V, it has 6 O at 1.79 to 1.98 Å, where Al had 6 O at 1.86 to 1.97 Å. At a charge of 0, with two unpaired electrons and 90% of the atoms' spin on one V, it has 6 O at 1.94 to 2.03 Å, where Al had 6 O at 1.86 to 1.97 Å. At a charge of −1, with three unpaired electrons and 87% of the atoms' spin on one V, it has 6 O at 2.02 to 2.08 Å, where Al had 6 O at 1.86 to 1.97 Å.", "The defect's own relaxation in DD-RSH-CAM gained 0.13 eV at +2, 0.05 eV at +1, 0.01 eV at 0, 0.01 eV at −1 and 1.19 eV at −2.", "At a charge of −1 the defect can capture a hole from the valence-band top, which frees 6.23 eV. The atoms then move, by 0.9 amu^½ Å in mass-weighted distance, and give 1.20 eV to phonons, so the emission peaks at 5.03 eV. Of that relaxation, 0.52 eV is the correction for the cell's size, mostly for the ions' polarisation beyond it. The motion and its forces are only those within the cell. By the forces that set off that motion, the phonons' mean energy is 94 meV, and so the Huang–Rhys factor is 13. That makes the band 0.79 eV wide at half its height in the cold, and 0.81 eV at 300 K. The two states' parabolas cross 5.3 eV up, which is the classical barrier to capture without light. Any error in DD-RSH-CAM's gap passes into these energies. Stiff modes rule the phonons' mean energy, so the Huang–Rhys factor is a lower bound. This isn't the light of a transition within V's own d or f shells, which wasn't calculated. This hybrid's light, as it's calculated here, wasn't checked against measurement.", "Where V has a partly filled d or f shell, its levels are less sure, since its starting structures and spins come from semilocal functionals, and a hybrid too can misplace such a shell.", "In our tests on oxides of Zn, Cd or main-group metals, DD-RSH-CAM's gap was usually wider than the measured one, in nine of them by 0.7 eV on average. So this gap may be too wide, and levels may lie nearer one edge or both than is given."]}, "run_times": ["HSE06 single point, with a search for lower states, in our DFT code (80 atoms): 145 s on 8 vCPUs (AMD EPYC).", "HSE06 relaxation, with a search for lower states, in our DFT code (80 atoms): 60 s on 8 vCPUs (AMD EPYC).", "HSE06 band edges of the host in our DFT code (10 atoms): 10 s on 16 vCPUs (AMD EPYC).", "HSE06 relaxation of the host's own cell in our DFT code (10 atoms): 27 s on 8 vCPUs (Intel Xeon).", "HSE06 band edges of the host in our DFT code (10 atoms): 23 s on 8 vCPUs (AMD EPYC).", "HSE06 relaxation, with a search for lower states, in our DFT code, 6 runs (80 atoms): 16 to 26 s each on one H200.", "DD-RSH-CAM single point, with a search for lower states, in our DFT code (80 atoms): 190 s on 8 vCPUs (AMD EPYC).", "DD-RSH-CAM relaxation, with a search for lower states, in our DFT code (80 atoms): 142 s on 8 vCPUs (AMD EPYC).", "DD-RSH-CAM band edges of the host in our DFT code (10 atoms): 16 s on 16 vCPUs (AMD EPYC).", "DD-RSH-CAM relaxation of the host's own cell in our DFT code (10 atoms): 128 s on 8 vCPUs (Intel Xeon).", "DD-RSH-CAM band edges of the host in our DFT code (10 atoms): 110 s on 8 vCPUs (Intel Xeon).", "DD-RSH-CAM relaxation, with a search for lower states, in our DFT code, 6 runs (80 atoms): 24 to 57 s each on one H200.", "HSE06 single point, with a search for lower states, in our DFT code (80 atoms): 14 s on one H200.", "DD-RSH-CAM single point, with a search for lower states, in our DFT code (80 atoms): 29 s on one H200.", "HSE06 single point of a reference in our DFT code, 2 runs (1 atoms): 11 to 21 s each on 8 vCPUs (AMD EPYC).", "r²SCAN single point, with a search for lower states, in our DFT code, 5 runs (80 atoms): 36 to 109 s each on 8 vCPUs (AMD EPYC, Intel Xeon).", "r²SCAN single point of a reference in our DFT code, 2 runs (1 atoms): 3 s each on 8 vCPUs (AMD EPYC).", "G₀W₀ of the host in our DFT code (10 atoms): 29 s on 16 vCPUs (Intel Xeon).", "G₀W₀ of a doped supercell in our DFT code (80 atoms): 26 s on 16 vCPUs (AMD EPYC)."]}